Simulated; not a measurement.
{"film": "amorphous In–Ga oxide (In:Ga = 1:1)", "defect": "one added H", "method": "Plane-wave PAW DFT in VASP 6.6.1, with the potentials In_d, Ga_d_GW, Zn, O and H, at 450 eV, in a periodic amorphous cell of about 72 metal atoms, made self-consistent at the one k-point (¼, ¼, ¼). Each run begins with a rough one in PBEsol, which in a charged cell gives a BRMIX warning, as it starts from neutral atoms. Every run is a single point at a structure that r²SCAN relaxed in our DFT code, in a cell that a learned potential had quenched. A defect's structure is a minimum from a search about one site. It needn't be the lowest there, nor its charge the stable one. The cell has one defect for about 100 O, and a uniform background cancels any charge. Its O are matched to the perfect film's by the least movement, which also names any vacant site, and a distance from the defect is from the nearest of that site and its H. r²SCAN and LAK are meta-GGAs, and HSE06 is a screened hybrid. A quadrupole coupling, as NMR sees it, is C_Q = eQV_zz/h, where V_zz is the largest principal value in size of the electric field gradient at the nucleus, with the atoms at rest and no spin. η is that tensor's asymmetry, from 0 to 1, and near 1 the sign of C_Q means little. Q is 2.85783 for ²H, −25.58 for ¹⁷O, 772 for ¹¹⁵In, 107 for ⁷¹Ga and 122 for ⁶⁷Zn, in mb (Pyykkö, Mol. Phys. 116, 1328, 2018), the last good to 8%. The cores are frozen, so their polarisation is left out. The atoms described are any H, any hydroxyl's O, the nearest metal to any H on metal and, where electrons are trapped, the nearby metal or pair of metals whose spheres gain most s electrons in r²SCAN. Beside an H, those must also match the metals that hold the electrons in our DFT code. If that leaves no O or no metal, the most changed one is added, which is that within 4 Å whose 1s level the defect moves most, up or down. In, Ga and Zn count as bonded to O within 2.65, 2.35 and 2.5 Å, and to H within 2.45, 2.2 and 2.25, and H to O within 1.3.", "film's_making": "The film is modelled by 8 cubic, periodic and stoichiometric cells of 180 atoms, with no surface and no hydrogen of their own. A learned potential cooled each from a melt, at 10 K/ps from 1,900 to 700 K, at no pressure. r²SCAN relaxed the cells to zero pressure, though a cube keeps a shear stress of about 1 GPa, and aged them: it put a vacancy (neutral, and +2) or a proton at each O, or a hydride beside each metal atom, relaxed, undid that and relaxed again, and kept any form that was over 0.04 eV lower with no O–O or metal–metal bond. A wider search can still find lower ones. A sputtered or ALD film isn't made so, and its structure may differ.", "known_errors": "Against PySCF's r²SCAN with all electrons in 11 small molecules, the gradients at In, Ga and Zn were on average 10 to 12% too small with the usual potentials, and 2 to 4% with semicore ones, which free the next s and p shells. With either they were about 4% too small at O, and 3% too large at H. In four cells of amorphous InGaZnO₄, semicore potentials raised In's by 10%, Ga's by 9% and Zn's by 4%. No value here is corrected for that. In five defects' cells with the usual potentials, a cutoff of 600 eV or four k-points moved an element's in r²SCAN by under 1% on average. No larger cell was tried, and no second code has repeated a film.", "lab_check": "Against seven measured couplings of Zn, Ga and O in crystalline oxides and hydroxides, r²SCAN's median miss was 20%, which misses our bar of 15%, LAK's 20% and HSE06's 18%. r²SCAN's were 20 to 26% too small at three Ga, 43% at the one Zn, and up to 17% too large at three O. With semicore potentials, which we tried afterwards, its median miss was 18%. We found none at In or H, or in a film.", "series": "Quadrupole couplings: added H atoms in amorphous In–Ga oxide (In:Ga = 1:1)", "cell": {"name": "cell 3, site 133", "atoms_with_no_defect": "In36 Ga36 O108", "side_Å": 13.2, "film's_density_g/cm³": 6.02}, "charge": "−1", "hydrogen_is": "H on metal", "atoms_within_4_Å_of_the_defect_or_described_below,_by_their_numbers_in_this_cell,_xyz_in_Å": "H 180: 0.00 0.00 0.00; In 24: -0.20 0.93 1.49; O 156: 0.21 -2.40 0.94; Ga 39: 1.84 -2.02 0.27; In 4: -1.28 -2.43 -0.51; O 114: 2.69 -0.50 0.80; O 78: -1.80 2.17 0.60; O 77: 1.60 2.23 0.96; Ga 52: 2.71 1.15 -0.03; O 160: -1.21 0.94 -2.54; O 98: 1.63 -2.03 -1.61; O 104: -1.62 -0.15 2.60; Ga 41: -1.86 2.16 -1.26; O 136: 2.37 1.06 -1.79; O 147: -2.96 -1.37 0.28; O 133: -0.11 2.99 -1.44; In 12: 0.68 1.88 -2.93; O 121: -1.72 -1.99 -2.51; O 74: 0.74 1.41 3.45", "about_this_form": ["This form came from a search for H on metal, which usually isn't the lowest at this charge: in r²SCAN a hydroxyl beside a metal–metal bond is often lower."], "nuclei": [{"nucleus": "²H of atom 180", "is": "an H on metal", "neighbours_(and_how_many_O_each_metal_has)": "In at 1.77 Å (4 O); nearest O at 2.58 and 2.85 Å", "C_Q_MHz": {"r²SCAN": 0.052, "LAK": 0.054, "HSE06": 0.053}, "η": {"r²SCAN": 0.04, "LAK": 0.04, "HSE06": 0.05}}, {"nucleus": "¹⁷O of atom 156", "is": "the most changed O within 4 Å", "neighbours_(and_how_many_O_each_metal_has)": "Ga at 1.81 Å (4 O), In at 2.08 Å (5 O), In at 2.20 Å (6 O)", "from_the_defect_Å": 2.58, "in_the_perfect_film": "Ga at 1.86 Å (4 O), In at 2.08 Å (5 O), In at 2.18 Å (5 O)", "moved_from_there_Å": 1.45, "in_the_perfect_film_in_r²SCAN": {"C_Q_MHz": 6.0, "η": 0.42}, "C_Q_MHz": {"r²SCAN": 4.73, "LAK": 4.4, "HSE06": 4.93}, "η": {"r²SCAN": 0.13, "LAK": 0.13, "HSE06": 0.14}}, {"nucleus": "¹¹⁵In of atom 24", "is": "the nearest metal to an H on metal", "neighbours": "O at 2.10, 2.21, 2.22 and 2.28 Å; H at 1.77 Å; nearest metal Ga at 3.29 Å", "from_the_defect_Å": 1.77, "in_the_perfect_film": "O at 2.07, 2.16, 2.18, 2.19 and 2.23 Å; nearest metal Ga at 3.37 Å", "moved_from_there_Å": 0.12, "in_the_perfect_film_in_r²SCAN": {"C_Q_MHz": -252, "η": 0.33}, "C_Q_MHz": {"r²SCAN": 288, "LAK": 284, "HSE06": 300}, "η": {"r²SCAN": 0.98, "LAK": 0.98, "HSE06": 0.99}}], "other_atoms_within_4_Å": {"columns": "the atom (and its neighbours), its distance from the defect in Å, C_Q in MHz in the perfect film in r²SCAN, the same here in r²SCAN, LAK and HSE06, and η here in r²SCAN", "rows": ["Ga 39 (4 O) 2.74 7.6 -17.8 -17.8 -18.3 0.72", "In 4 (5 O) 2.80 -151 260 258 274 0.84", "O 114 (InGa2) 2.85 4.61 4.79 4.46 5.02 0.57", "O 78 (In2Ga) 2.88 6.14 5.74 5.30 6.03 0.04", "O 77 (In3Ga) 2.90 -3.23 -2.42 -2.38 -2.43 0.13", "Ga 52 (4 O) 2.94 23.4 25.1 25.1 26.1 0.55", "O 160 (InGa2) 2.96 4.20 4.65 4.28 4.88 0.76", "O 98 (InGa2) 3.06 5.57 5.15 4.80 5.39 0.68", "O 104 (In2Ga) 3.07 5.64 5.42 5.07 5.67 0.30", "Ga 41 (5 O) 3.12 11.1 13.1 13.1 13.6 0.95", "O 136 (In2Ga) 3.16 5.07 5.22 4.81 5.46 0.59", "O 147 (In2Ga) 3.28 5.40 5.71 5.28 5.99 0.28", "O 133 (In2Ga) 3.32 5.63 5.57 5.14 5.82 0.12", "In 12 (5 O, was 6 O) 3.55 -320 -319 -318 -338 0.81", "O 121 (InGa2) 3.63 5.07 5.20 4.83 5.44 0.48", "O 74 (InGa2) 3.80 6.15 6.42 6.18 6.57 0.34"]}, "run_times": ["r²SCAN ground state, with core levels and field gradients, in VASP, 2 runs (180 to 181 atoms): 501 to 708 s each on 16 vCPUs (Intel Xeon).", "LAK ground state, with core levels and field gradients, in VASP (181 atoms): 960 s on 16 vCPUs (Intel Xeon).", "HSE06 ground state, with core levels and field gradients, in VASP (181 atoms): 4,509 s on 16 vCPUs (AMD EPYC)."]}